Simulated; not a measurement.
{"material": "amorphous N₃₈Si₃₂H₃₀ at 2.261 g/cm³", "nominal_atomic_percent": {"H": 30.0, "N": 38.0, "Si": 32.0}, "how_its_cells_were_made": "Learned potentials (NEPs) cooled 6 melts of about 126 atoms (starting temperature 4000 K) at 8.7 to 8.8 K/ps, at the stated density. Of several coolings of each, the amorphous one of lowest energy was annealed by the learned potential PET-MAD. The amorphous ones were 6 from the NEP fitted to PBEsol. VASP, in r²SCAN+rVV10 without spin, then relaxed each glass's atoms at 0 K. Springs hindered gas molecules from forming while it was hot. The density is an input. So fast a quench leaves far more dangling bonds than a real film has, and the composition may really crystallise or unmix.", "cell": "Number 3 of 6. One cell's values scatter about the glass's.", "atoms_in_the_cell": {"H": 38, "N": 48, "Si": 40}, "structure": {"method": "A learned potential's quench, last relaxed in r²SCAN+rVV10 by our DFT code.", "cubic_cell_side_angstrom": 11.044, "positions_angstrom": {"H": [[1.64, 6.65, 2.9], [5.71, 6.6, 6.33], [7.59, 7.66, 5.23], [0.81, 10.34, 9.74], [2.18, 7.07, 9.08], [7.92, 1.9, 7.95], [10.66, 9.38, 3.47], [3.64, 5.18, 8.01], [11.02, 7.57, 5.19], [3.84, 0.61, 7.0], [4.44, 8.66, 10.86], [8.41, 2.99, 1.63], [3.76, 4.9, 5.56], [3.91, 0.7, 10.08], [1.56, 5.8, 5.12], [9.3, 3.28, 8.38], [10.98, 8.15, 8.74], [8.48, 11.03, 4.44], [2.89, 9.09, 0.46], [9.94, 10.62, 8.58], [7.15, 3.95, 5.79], [11.01, 3.24, 2.11], [2.33, 3.58, 2.39], [0.47, 5.82, 8.16], [2.64, 10.17, 3.77], [10.84, 4.63, 9.7], [9.93, 5.58, 4.66], [7.1, 9.49, 3.81], [3.76, 6.02, 0.15], [2.27, 8.62, 6.03], [0.72, 0.52, 5.01], [9.36, 8.85, 6.41], [6.48, 10.33, 8.72], [10.77, 5.24, 0.8], [4.68, 9.02, 5.97], [3.63, 7.14, 4.88], [10.89, 6.13, 3.03], [2.15, 2.27, 4.92]], "N": [[0.4, 9.81, 2.98], [1.47, 1.12, 1.89], [3.1, 9.61, 8.79], [6.12, 9.92, 9.58], [9.43, 1.01, 6.55], [1.13, 0.75, 7.67], [7.08, 10.02, 6.34], [10.22, 2.2, 9.09], [4.93, 3.15, 7.1], [8.66, 6.47, 1.74], [6.55, 9.93, 1.36], [2.17, 7.49, 2.7], [7.54, 7.62, 7.84], [8.19, 8.37, 10.72], [11.0, 3.18, 6.34], [5.9, 1.44, 0.07], [1.83, 3.19, 8.55], [4.67, 8.7, 3.05], [4.65, 7.73, 8.38], [4.18, 0.3, 1.89], [2.91, 0.91, 10.26], [5.2, 3.98, 1.39], [8.37, 6.0, 9.91], [9.63, 0.76, 2.11], [2.61, 2.48, 5.81], [6.29, 6.48, 0.97], [2.03, 7.91, 6.71], [6.76, 1.38, 2.78], [4.98, 0.06, 4.48], [0.19, 1.14, 4.4], [1.49, 3.16, 11.0], [2.19, 9.66, 0.93], [10.16, 8.26, 9.31], [6.98, 4.97, 3.48], [10.98, 7.87, 1.04], [4.35, 3.42, 9.87], [8.81, 4.12, 7.91], [7.22, 3.37, 10.24], [9.26, 5.22, 5.34], [4.93, 3.05, 4.2], [8.25, 0.27, 10.64], [7.07, 1.48, 8.35], [6.14, 5.26, 8.57], [8.93, 2.73, 4.16], [0.02, 5.92, 7.26], [4.44, 5.82, 2.84], [4.8, 0.35, 7.22], [6.77, 1.53, 5.69]], "Si": [[5.88, 0.52, 1.52], [0.36, 3.26, 9.62], [0.12, 0.46, 2.83], [4.74, 4.27, 8.39], [2.92, 7.97, 8.16], [1.93, 10.88, 8.97], [8.63, 7.53, 9.15], [4.8, 5.66, 1.13], [10.38, 0.87, 8.05], [2.66, 0.26, 1.03], [7.92, 8.52, 6.4], [8.48, 1.92, 2.65], [8.03, 0.35, 5.81], [4.02, 3.45, 5.65], [2.76, 2.76, 9.93], [4.03, 10.3, 3.31], [5.38, 4.32, 3.11], [1.42, 2.44, 7.07], [5.97, 6.79, 7.78], [7.29, 9.89, 10.86], [7.68, 4.63, 9.11], [10.05, 8.89, 10.98], [7.8, 6.72, 0.28], [10.12, 2.07, 5.31], [7.16, 6.48, 2.59], [5.66, 3.14, 11.03], [5.87, 1.71, 7.17], [9.93, 0.32, 0.28], [5.85, 1.54, 4.23], [3.74, 7.29, 3.42], [5.38, 10.32, 5.99], [10.02, 4.61, 6.79], [1.3, 2.83, 1.62], [4.66, 9.09, 9.46], [0.9, 6.77, 6.04], [10.36, 6.37, 1.65], [6.39, 8.78, 2.73], [7.31, 1.6, 10.06], [8.05, 4.21, 4.67], [1.18, 8.7, 1.94]]}}, "density": {"method": "It's an input.", "g_per_cm3": 2.26}, "pressure": {"method": "The static pressure at that density, in r²SCAN+rVV10 by our DFT code.", "known_error": "It was within 1.5 GPa of VASP's in 19 films. It depends on the quench, and isn't a prediction of a deposited film's stress.", "gpa": -1.4}, "thermal_conductivity": {"method": "Calculated by the harmonic theory of Allen and Feldman, in r²SCAN+rVV10 without spin, by our plane-wave PAW DFT code. That relaxed the cell's atoms again at its volume, to 0.003 eV/Å, and found its force constants by perturbation theory, at 500 eV and the k-point (¼, ¼, ¼). They were interpolated to 4×4×4 wavevectors, with the long-ranged forces of the Born charges. A mode's diffusivity sums its couplings to the others by the heat flux, and we gave that sum's delta function a Gaussian's standard deviation of 1.8 meV, which is four spacings of the lower half of the modes. The modes have Bose–Einstein statistics, and the structure is frozen at every temperature. Anharmonicity, the long free paths of sound waves, any electrons' heat and a film's interfaces are left out.", "known_error": "It failed its check, and can read far too low. For 17 films of silicon nitride, silicon and carbon at room temperature, it gave a median 0.7 of the measured value, and 0.4 to 1.0 for eight in ten. It told them apart no better than one constant does. Hydrogenated silicon came out at a third of the measured value, and a bulk diamond-like carbon at under a tenth. Three carbon films read 0.8 to 1.5 at room temperature, and 0.4 to 0.9 at 100 K.", "cautions": ["Some of these results are doubtful; see the notes after them."], "at_300_k_w_per_m_k": 0.799, "along_x_y_and_z_at_300_k_w_per_m_k": [0.814, 0.76, 0.824], "by_temperature_w_per_m_k": {"100 K": 0.34, "150 K": 0.508, "200 K": 0.632, "250 K": 0.727, "300 K": 0.799, "400 K": 0.9, "500 K": 0.963, "600 K": 1.0}, "notes_on_the_results": {"cautions": ["In this cell, halving or doubling the Gaussian changes the value at 100 K by 10%."]}}, "dielectric_response": {"method": "Perturbation theory in r²SCAN+rVV10 by our DFT code, on a shifted 2×2×2 mesh, with the ions' part from the harmonic modes at Γ. One soft mode can dominate that part in a cell.", "known_error": "These weren't checked against measurements, and defect levels in a quenched cell's gap can inflate them. In 16 cells the electronic constant was a median 7% above that of a method in VASP, and the static one 11%.", "electronic_dielectric_constant": 3.64, "static_dielectric_constant": 6.24, "mean_born_charges_e": {"H": -0.14, "N": -2.25, "Si": 2.84}}, "run_times": ["r²SCAN+rVV10 relaxation, perturbation theory with a field and Allen–Feldman sums in our DFT code (126 atoms): 746 s on 16 vCPUs (AMD EPYC)."]}